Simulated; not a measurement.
{"formula": "LaAu2", "space_group": "P6/mmm", "property": "electric field gradients and quadrupole couplings", "method": {"name": "r²SCAN", "program": "dft", "known_error": "These runs use's own PAW data, which differ from the ground state's."}, "notes": ["The gradients are for atoms at rest. Vzz is the tensor's principal value of largest size. A coupling is the size of eQVzz/h, for the isotope's tabulated quadrupole moment Q (Stone, IAEA, INDC(NDS)-0833, 2021).", "Spin–orbit coupling is left out, which can move the gradients at and beside Au. In our tests it moved some heavy elements' by next to nothing, and Bi's in Bi₂Se₃ by over half."], "caution": "Some of these results are doubtful; see the notes after them.", "values": {"sites": {"La": {"Vzz_1e21_V_per_m2": 2.97, "asymmetry": 0.0, "isotope": "139La", "quadrupole_coupling_size_MHz": 14.8, "highest_NQR_line_MHz": 3.17}, "Au": {"Vzz_1e21_V_per_m2": 35.6, "asymmetry": 0.0, "Vzz_axis": "along c", "isotope": "197Au", "quadrupole_coupling_size_MHz": 471, "highest_NQR_line_MHz": 235}}}, "structure": {"cell": {"a": 4.757, "c": 3.721}, "sites": [["La", "1a", 0, 0, 0], ["Au", "2d", "1/3", "2/3", 0.5]], "relaxed_in": "r²SCAN", "starting_structure": "a calculated one from the Alexandria database"}, "ground_state": {"method": "r²SCAN", "program": "dft", "energy_above_hull_meV_per_atom": 0, "magnetic_order": "none"}, "notes_on_the_results": {"notes": ["By Löwdin's projections in the DFT code, Au's d orbitals hold 9.66 electrons, and dxy + dx²−y² − (dxz + dyz)/2 − dz² is −0.02, with z along the axis of Vzz. These counts move charge from anions to cations, so they compare only between sites with like neighbours, and to about 0.03 electron. A positive imbalance makes Vzz more positive, but uneven p orbitals, which aren't counted, often outweigh it.", "The gradient at Au is less sure than the known error says. Those of linear gold(I) were 11 to 38% too small, and those of square-planar gold(III) up to 1.9 mm/s off, most of all where the measured one is near zero.", "At La, a coarser mesh of k-points may change the gradient by up to a quarter, or by 0.04 × 10²¹ V/m² where it is small."]}, "run_times": {"this_property": ["r²SCAN single point with electric field gradients (3 atoms, 17,280 k-points): 90 s on 4 vCPUs (Intel Xeon).", "r²SCAN single point with electric field gradients on a coarser k-mesh as a check (3 atoms, 6,358 k-points): 27 s on 4 vCPUs (Intel Xeon).", "r²SCAN single point (3 atoms, 3,528 k-points): 10 s on 4 vCPUs (AMD EPYC).", "Together these used 8.5 vCPU-minutes."]}}